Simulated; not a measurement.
{"formula": "BaMg2(PO4)2", "space_group": "R-3", "property": "Seebeck coefficient against doping and temperature", "of": {"carriers": "electrons"}, "method": {"name": "Boltzmann equation at a constant relaxation time, on HSE06's bands with spin–orbit coupling, as our own script fitted them to its levels and r²SCAN's", "program": "The DFT code and BoltzTraP2 26.3.1", "known_error": "In our only tests with gaps over 1 eV in r²SCAN, on three oxides and TiCoSb, whose gaps reach 2.2 eV, it fell short of all 14 measured coefficients, typically by a third."}, "notes": ["BoltzTraP2 interpolated the bands from 114 k-points that symmetry leaves distinct, and misses further points near the edges by about 1 meV.", "Each mass is that of one parabolic band with as many electrons and the same conductivity or Seebeck coefficient.", "The values without an axis are for grains of all orientations side by side.", "While one sign of carrier conducts, the coefficient depends on how the relaxation time changes with energy, and not on its length. The second set of values has scattering in proportion to the density of states, which in doped crystals missed measurements by more, nearly always falling short, and sometimes had the wrong sign.", "The highest power factor is sought among the dopings of 10¹⁷ to 10²¹ per cm³ that give the coefficient the carriers' own sign, and leave the Fermi level within 0.5 eV of the gap.", "Doping only moves the Fermi level in the static crystal's bands, which is crude at 10²¹ per cm³. Phonon drag and polarons are left out, and whether the crystal can be so doped or so heated isn't calculated.", "The remaining notes are on the crystal's structure and ground state.", "The gap in r²SCAN is typically 20 to 30% too narrow, by our tests."], "caution": "Some of these results are doubtful; see the notes after them.", "values": {"net_doping_per_cm3": [1e+18, 1e+19, 1e+20, 1e+21], "seebeck_coefficient_microvolt_per_K": {"300 K": [-386, -197, -60, null], "600 K": [-476, -281, -111, null], "900 K": [-529, -333, -152, null]}, "seebeck_coefficient_with_scattering_by_density_of_states_microvolt_per_K": {"300 K": [-337, -155, -38, null], "600 K": [-428, -235, -77, null], "900 K": [-480, -284, -110, null]}, "seebeck_coefficient_by_axis_microvolt_per_K": {"a": {"300 K": [-386, -197, -60, null], "600 K": [-476, -281, -111, null], "900 K": [-529, -333, -152, null]}, "c": {"300 K": [-386, -197, -60, null], "600 K": [-476, -281, -111, null], "900 K": [-530, -333, -152, null]}}, "conductivity_over_relaxation_time_1e18_per_ohm_m_s": {"300 K": [0.064, 0.64, 6.1, null], "600 K": [0.062, 0.62, 6.0, null], "900 K": [0.061, 0.61, 5.9, null]}, "conductivity_over_relaxation_time_by_axis_1e18_per_ohm_m_s": {"a": {"300 K": [0.063, 0.63, 6.1, null], "600 K": [0.062, 0.62, 6.0, null], "900 K": [0.06, 0.6, 5.9, null]}, "c": {"300 K": [0.065, 0.64, 6.2, null], "600 K": [0.063, 0.63, 6.1, null], "900 K": [0.061, 0.61, 6.0, null]}}, "fermi_level_above_the_conduction_band_bottom_eV": {"300 K": [-0.05, 0.02, 0.17, null], "600 K": [-0.16, -0.03, 0.16, null], "900 K": [-0.28, -0.1, 0.14, null]}, "conductivity_mass_in_electron_masses": {"300 K": [0.44, 0.44, 0.46, null], "600 K": [0.45, 0.45, 0.47, null], "900 K": [0.46, 0.46, 0.48, null]}, "seebeck_mass_in_electron_masses": {"300 K": [0.43, 0.44, 0.44, null], "600 K": [0.44, 0.44, 0.44, null], "900 K": [0.44, 0.44, 0.44, null]}, "highest_power_factor_over_relaxation_time_1e10_W_per_m_K2_s": {"300 K": 2.8, "600 K": 7.6, "900 K": 14}, "doping_at_that_power_factor_per_cm3": {"300 K": 3e+19, "600 K": 7e+19, "900 K": 1e+20}, "seebeck_coefficient_at_that_power_factor_microvolt_per_K": {"300 K": -129, "600 K": -135, "900 K": -136}, "gap_of_these_bands_eV": 7.45}, "structure": {"cell": {"a": 4.85, "c": 23.14}, "sites": [["Ba", "3a", 0, 0, 0], ["Mg", "6c", 0, 0, 0.1704], ["P", "6c", 0, 0, 0.4267], ["O", "6c", 0, 0, 0.3613], ["O", "18f", 0.0117, 0.3087, 0.551]], "relaxed_in": "r²SCAN", "starting_structure": "a calculated one from the Open Quantum Materials Database"}, "ground_state": {"method": "r²SCAN", "program": "dft", "energy_above_hull_meV_per_atom": 0, "magnetic_order": "none"}, "notes_on_the_results": {"notes": ["The bands are r²SCAN's, corrected by a fit to HSE06's own levels at 44 k-points. Near the edges the fit misses a point that is left out of it by about 1 meV, on average.", "The bands have a gap of 7.45 eV, against a gap of 6.39 eV in r²SCAN with spin–orbit coupling.", "Within 0.3 eV of their bottom, the conduction bands have minima at Γ (one valley).", "A null Seebeck coefficient at one doping is where the Fermi level would lie over 0.5 eV beyond the gap, which wasn't calculated."]}, "run_times": {"this_property": ["r²SCAN+SOC single point with band energies, 4 runs (13 atoms, 64 k-points): from 8 s (bands at 8 k-points) to 18 s (bands at 64 k-points) on 16 vCPUs (AMD EPYC), summing to 51 s.", "Gaussian-process model of a hybrid's correction to the bands, 3 runs: 1 s each on 4 vCPUs, summing to 3 s.", "HSE06+SOC single point with band energies, 2 runs (13 atoms, 32 k-points, light settings): 96 s (bands at 20 k-points) and 96 s (bands at 16 k-points) on 16 vCPUs (AMD EPYC).", "BoltzTraP2, band interpolation and Boltzmann transport (13 atoms, 7 bands, 114 irreducible k-points): 5 s on 4 vCPUs (Intel Xeon).", "BoltzTraP2, band interpolation and search for valleys (13 atoms, 7 bands, 114 irreducible k-points): 3 s on 4 vCPUs (AMD EPYC).", "Together these used 66 vCPU-minutes."]}}